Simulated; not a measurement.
{"formula": "Ca2Cu4SnGe3", "space_group": "P-4m2", "property": "electric field gradients and quadrupole couplings", "method": {"name": "r²SCAN", "program": "dft", "known_error": "In our tests on 74 crystals, 83 quadrupole couplings of various elements lay typically 10% from the measured ones, and within 25% four times in five, though small ones can be far off."}, "notes": ["The gradients are for atoms at rest. Vzz is the tensor's principal value of largest size. A coupling is the size of eQVzz/h, for the isotope's tabulated quadrupole moment Q (Stone, IAEA, INDC(NDS)-0833, 2021). A site's number counts its element's sites in the structure's order.", "Spin–orbit coupling is left out, which can move the gradients at and beside Sn. In our tests it moved some heavy elements' by next to nothing, and Bi's in Bi₂Se₃ by over half."], "caution": "Some of these results are doubtful; see the notes after them.", "structure": {"cell": {"a": 4.176, "c": 10.411}, "sites": [["Ca", "2g", 0, 0.5, 0.2331], ["Cu", "1a", 0, 0, 0], ["Cu", "1b", 0.5, 0.5, 0], ["Cu", "2g", 0, 0.5, 0.647], ["Sn", "1c", 0.5, 0.5, 0.5], ["Ge", "1d", 0, 0, 0.5], ["Ge", "2g", 0, 0.5, 0.8754]], "relaxed_in": "r²SCAN", "starting_structure": "a calculated one from the Alexandria database"}, "values": {"sites": {"Ca": {"Vzz_1e21_V_per_m2": 1.17, "asymmetry": 0.15, "isotope": "43Ca", "quadrupole_coupling_size_MHz": 1.15, "highest_NQR_line_MHz": 0.247}, "Cu1": {"Vzz_1e21_V_per_m2": 0.22, "asymmetry": 0.0, "Vzz_axis": "along c", "isotope": "63Cu", "quadrupole_coupling_size_MHz": 1.16, "highest_NQR_line_MHz": 0.578}, "Cu2": {"Vzz_1e21_V_per_m2": 0.16, "asymmetry": 0.0, "Vzz_axis": "along c", "isotope": "63Cu", "quadrupole_coupling_size_MHz": 0.84, "highest_NQR_line_MHz": 0.42}, "Cu3": {"Vzz_1e21_V_per_m2": -2.02, "asymmetry": 0.13, "Vzz_axis": "along c (towards a neighbouring Ge)", "isotope": "63Cu", "quadrupole_coupling_size_MHz": 10.8, "highest_NQR_line_MHz": 5.4}, "Sn": {"Vzz_1e21_V_per_m2": -16.3, "asymmetry": 0.0}, "Ge1": {"Vzz_1e21_V_per_m2": -8.3, "asymmetry": 0.0, "isotope": "73Ge", "quadrupole_coupling_size_MHz": 39.3, "highest_NQR_line_MHz": 6.55}, "Ge2": {"Vzz_1e21_V_per_m2": null}}}, "ground_state": {"method": "r²SCAN", "program": "dft", "energy_above_hull_meV_per_atom": 47, "magnetic_order": "none"}, "notes_on_the_results": {"notes": ["In 10²¹ V/m², Vzz comes out as +0.28 (asymmetry 0.09) at Ge2. That isn't given as a value, since it changes much with the k-points.", "At Cu1, a coarser mesh of k-points changes the gradient by 19%.", "At Cu2, a coarser mesh of k-points changes the gradient by 22%.", "By Löwdin's projections, Cu1's d orbitals hold 9.70 electrons, and dxy + dx²−y² − (dxz + dyz)/2 − dz² is 0.00, with z along the axis of Vzz; Cu2's d orbitals hold 9.70 electrons, and dxy + dx²−y² − (dxz + dyz)/2 − dz² is 0.00, with z along the axis of Vzz; Cu3's d orbitals hold 9.72 electrons, and dxy + dx²−y² − (dxz + dyz)/2 − dz² is +0.01, with z along the axis of Vzz. These counts move charge from anions to cations, so they compare only between sites with like neighbours, and to about 0.03 electron. A positive imbalance makes Vzz more positive, but uneven p orbitals, which aren't counted, often outweigh it.", "At Ca, Sn and Ge1, a coarser mesh of k-points may change the gradient by up to a quarter, or by 0.04 × 10²¹ V/m² where it is small."]}, "run_times": {"this_property": ["r²SCAN single point with electric field gradients (10 atoms, 2,250 k-points): 50 s on 16 vCPUs (AMD EPYC).", "r²SCAN single point with electric field gradients (10 atoms, 968 k-points): 56 s on 4 vCPUs (AMD EPYC).", "r²SCAN single point (10 atoms, 486 k-points): 48 s on 4 vCPUs (AMD EPYC).", "Together these used 20 vCPU-minutes."]}}